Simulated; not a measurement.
{"formula": "Ba4Ir3O10", "space_group": "P2_1/c", "property": "relaxed structure and formation energy", "method": {"name": "r²SCAN", "program": "our DFT code", "known_error": "On oxides and halides in our tests, it missed measured formation enthalpies by 0.07 eV per atom and volumes by 1% on average. Its competing phases and elements may have used any of our builds. Put on one zero, their energies agreed within 0.13 meV per atom in nine of ten, but about one magnetic run in fifty ended in another state."}, "notes": ["A learned potential took the relaxation's first steps, and DFT finished it. No distortion of lower symmetry was looked for, except any that an order of spins or orbitals brings, so the crystal may be unstable against one.", "The values with spin–orbit coupling rest on a further run, with no atom moved and the spins started along c. All the others leave it out. In our tests on six compounds, our DFT code and VASP differed by 0.01 eV per atom on average in the coupling's effect on the formation energy.", "The hull is built from a list of measured and predicted phases of these elements, in the same method. Most of those were relaxed by a learned potential and then loosely by DFT, which in a few left the potential's cell as it was.", "In our tests the cohesive energies of 22 transition metals missed by 0.4 eV per atom on average, and a compound carries its elements' errors in proportion.", "A label such as Ba1 counts that element's sites, in the structure's order.", "The formation energy is relative to bcc Ba, fcc Ir and O₂ molecules.", "Without a U, r²SCAN can turn an insulating oxide or halide with moments into a metal.", "r²SCAN can give a metal moments that are too large, or that the real one lacks, and can choose the wrong order."], "caution": "Some of these results are doubtful; see the notes after them.", "structure": {"cell": {"a": 7.273, "b": 13.118, "c": 5.786, "beta": 112.56}, "sites": [["Ba", "4e", 0.0834, 0.1373, 0.5355], ["Ba", "4e", 0.4843, 0.1104, 0.2381], ["Ir", "2a", 0, 0, 0], ["Ir", "4e", 0.2411, 0.6499, 0.6332], ["O", "4e", 0.0743, 0.151, 0.0224], ["O", "4e", 0.2224, 0.5256, 0.8393], ["O", "4e", 0.2114, 0.5416, 0.3661], ["O", "4e", 0.2364, 0.7272, 0.9319], ["O", "4e", 0.4697, 0.1493, 0.7297]], "relaxed_in": "r²SCAN", "before_relaxation": {"source": "a measured one from the Crystallography Open Database", "space_group": "P2_1/c", "cell": {"a": 7.242, "b": 13.222, "c": 5.788, "beta": 112.98}, "sites": [["Ba", "4e", 0.0741, 0.1387, 0.5305], ["Ba", "4e", 0.4802, 0.1131, 0.236], ["Ir", "2a", 0, 0, 0], ["Ir", "4e", 0.2496, 0.6495, 0.6339], ["O", "4e", 0.0647, 0.15, 0.0179], ["O", "4e", 0.2171, 0.5291, 0.8335], ["O", "4e", 0.2171, 0.5382, 0.3756], ["O", "4e", 0.2362, 0.7339, 0.9139], ["O", "4e", 0.4625, 0.1531, 0.7278]]}}, "values": {"formation_energy_eV_per_atom": -1.971, "energy_above_hull_meV_per_atom": 0, "cohesive_energy_eV_per_atom": 5.38, "band_gap_eV": 0.0, "states_at_fermi_level_per_eV_per_atom": 0.24, "unenhanced_sommerfeld_coefficient_mJ_per_K2_per_mol_of_atoms": 0.56, "density_g_per_cm3": 8.38, "volume_Å3_per_atom": 15.0, "magnetic_order": "ferromagnetic", "kind_of_order_is_decided_in_this_method": false, "net_moment_μB_per_formula_unit": 1.0, "formation_energy_with_spin_orbit_eV_per_atom": -1.987, "band_gap_with_spin_orbit_eV": 0.0, "states_at_fermi_level_with_spin_orbit_per_eV_per_atom": 0.36, "dimensions_of_bonding": 3, "is_polar": false, "nearest_neighbours_Å": {"Ir–O": 1.94, "Ba–O": 2.6}, "neighbours": {"Ba1": "9 O at 2.60 to 2.98 Å [1 more O at 3.33 Å]", "Ba2": "11 O at 2.66 to 3.42 Å", "Ir1": "6 O at 2.04 Å and 2 Ir at 2.55 Å [IrO₆ octahedron, angles 83 to 97°]", "Ir2": "6 O at 1.94 to 2.12 Å and 1 Ir at 2.55 Å [IrO₆ octahedron, angles 83 to 98°]", "O1, O2 and O3": "2 Ir at 2.04 to 2.12 Å (76 to 77° apart) and 4 Ba at 2.66 to 3.05 Å", "O4": "2 Ir at 1.98 and 2.02 Å (156° apart) and 2 Ba at 2.67 and 2.68 Å", "O5": "1 Ir at 1.94 Å and 5 Ba (1 at 2.60 and 4 at 2.93 to 3.42 Å)"}, "shortest_distances_of_other_pairs_Å": {"Ba–Ir": 3.43, "Ba–Ba": 3.77}, "lowest_mixture_of_other_formulas": [{"formula": "Ba6Ir5O16", "space_group": "Cmce", "share_of_atoms": 0.855, "formation_energy_eV_per_atom": -1.919, "structure_is_by_analogy": true}, {"formula": "Ba5Ir2O9", "space_group": "P321", "share_of_atoms": 0.145, "formation_energy_eV_per_atom": -2.23, "structure_is_by_analogy": true}], "energy_above_that_mixture_meV_per_atom": -7}, "measured": ["Measured at an unlisted temperature: a = 7.242 Å, b = 13.222 Å, c = 5.788 Å and β = 112.98° (Wilkens and Müller-Buschbaum, Zeitschrift für anorganische und allgemeine Chemie, 1991; COD 2002495). The relaxed volume is 0.1% smaller. In the measured cell, the relaxed fractional coordinates put every atom within 0.14 Å of its measured place.", "Measured: Sommerfeld coefficient 1 mJ/(K²·mol of atoms) (insulator, linear term from 0.2 to 2.5 K).", "Measured: volume 15.01 Å³/atom (diffraction)."], "notes_on_the_results": {"notes": ["The states at the Fermi level are averaged over about 0.1 eV. Its bands overlap so little that this average may be what gives it most of them, so they and the Sommerfeld coefficient are only rough.", "Another state ties with parallel spins, which are shown by convention.", "Through its 9 O, Ba1 shares faces with 5 Ba and 3 Ir, edges with 3 Ba and 2 Ir, and corners with 5 Ba and 4 Ir. Through its 11 O, Ba2 shares faces with 8 Ba and 5 Ir, an edge with 1 Ba, and corners with 7 Ba and 3 Ir. Through its 6 O, Ir1 shares faces with 6 Ba and 2 Ir, and corners with 6 Ba. Through its 6 O, Ir2 shares faces with 5 Ba and 1 Ir, edges with 2 Ba, and corners with 4 Ba and 2 Ir (Ir–O–Ir 156°).", "Another structure of this formula, a measured one (COD 1532362) in space group Cmce, is level with the crystal, and has nearly the same volume.", "The relaxed crystal is itself among the listed phases, one from the Materials Project, and the Materials Project or the COD lists a sample in its space group.", "The magnetic order is undecided, since the lowest states are too close to rank with confidence.", "It has no gap, as the valence and conduction bands overlap, by at least 0.08 eV.", "With spin–orbit coupling it has no gap, as the valence and conduction bands, of both spins together, overlap by at least 0.11 eV. Without it there is none, as they overlap by at least 0.08 eV. The two overlaps come from different k-points, so a change in them needn't all be the coupling's.", "Spin–orbit coupling takes its largest spin moment from 0.21 to 0.08 μB."]}, "run_times": {"relaxation_and_ground_state": ["The learned potential PET-MAD, first guess at the structure, which DFT may not use (34 atoms): 19 s on 4 vCPUs (Intel Xeon).", "Our DFT code, r²SCAN single point, 17 runs: from 7 s (34 atoms, 60 k-points, light settings) to 3.0 min (68 atoms, 96 k-points, spin-polarised) on 16 vCPUs (AMD EPYC), summing to 16 min.", "Our DFT code, r²SCAN single point (34 atoms, 60 k-points, spin-polarised, light settings): 4 s on one H100 GPU.", "Our DFT code, r²SCAN relaxation, 2 runs (spin-polarised): 80 s (34 atoms, 80 k-points, 7 steps) and 2.9 min (68 atoms, 20 k-points, 12 steps) on 16 vCPUs (AMD EPYC).", "Our DFT code, r²SCAN single point (34 atoms, 60 k-points, spin-polarised, light settings): 94 s on 16 vCPUs (AMD EPYC).", "Our DFT code, r²SCAN single point with band energies, 5 runs (34 atoms, 192 k-points, spin-polarised): from 80 s (bands at 31 k-points) to 2.4 min (bands at 160 k-points) on 16 vCPUs (AMD EPYC), summing to 8.2 min.", "Our DFT code, r²SCAN single point with density of states (34 atoms, 40 k-points, 320-point k-mesh for the density of states, spin-polarised): 67 s on 16 vCPUs (AMD EPYC).", "Our DFT code, r²SCAN+SOC single point with density of states (34 atoms, 40 k-points, 320-point k-mesh for the density of states): 20 min on 16 vCPUs (AMD EPYC).", "Our DFT code, r²SCAN+SOC single point with band energies (34 atoms, 40 k-points, bands at 20 k-points): 8.0 min on 16 vCPUs (AMD EPYC).", "Together these used 16 vCPU-hours and 4 s of an H100."]}}